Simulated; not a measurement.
{"formula": "ThMo6S8", "space_group": "R-3", "property": "spin–orbit splittings at the band edges", "method": {"name": "r²SCAN with spin–orbit coupling", "program": "dft", "known_error": "In our tests on 11 semiconductors with no atom heavier than tellurium, r²SCAN's split-off energies were typically 5% under the measured ones (in Carrier and Wei, arXiv:cond-mat/0403409), while its gaps are usually too narrow, and its spin splittings have had only one test against measurement (Sakano et al., arXiv:1205.3005)."}, "notes": ["The bands, and so the gap, were made self-consistent with spin–orbit coupling, with no atom moved.", "The crystal has an inversion, which with time reversal keeps every level twofold, so no band's spins are split.", "Coordinates of k are in the reciprocal axes of the conventional cell."], "values": {"r²SCAN_gap_without_the_coupling_eV": 1.0, "r²SCAN_gap_with_the_coupling_eV": 0.98, "valence_top_at": "near k = (0.33, −0.19, 0.52)", "conduction_bottom_at": "zone-boundary point k = (0, 0, 1.5)", "valence_spin_splitting_meV": 0, "valence_spin_splitting_coefficient_α_eV_Å": 0, "conduction_spin_splitting_meV": 0, "conduction_spin_splitting_coefficient_α_eV_Å": 0}, "structure": {"cell": {"a": 9.124, "c": 11.459}, "sites": [["Th", "3a", 0, 0, 0], ["Mo", "18f", 0.0175, 0.1754, 0.4041], ["S", "6c", 0, 0, 0.2417], ["S", "18f", 0.0027, 0.6231, 0.7488]], "relaxed_in": "r²SCAN", "starting_structure": "a calculated one from the Open Quantum Materials Database"}, "ground_state": {"method": "r²SCAN", "program": "dft", "energy_above_hull_meV_per_atom": 0, "magnetic_order": "none"}, "notes_on_the_results": {"notes": ["Without the coupling, neither edge is a threefold level that lies clear of the other bands, so no split-off energy is given.", "The remaining notes are on the crystal's structure and ground state.", "At its size, the gap in r²SCAN is typically 20 to 40% too narrow, by our tests, and can be under half the real one."]}, "run_times": {"this_property": ["r²SCAN+SOC single point with band energies (15 atoms, 32 k-points, with a search for the band edges over many further k-points): 14 s on 16 vCPUs (Intel Xeon)."]}}